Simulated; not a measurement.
{"formula": "Cu2As4S3Cl2", "space_group": "P2_1/m", "property": "refractive index and optical absorption", "method": {"name": "r²SCAN+rVV10 by independent particles, moved to HSE06's gap, without excitons, local fields, phonons or spin–orbit coupling", "program": "dft", "known_error": "In our tests on 54 crystals with direct gaps over 1.2 eV, it missed the refractive index measured below the gap by 3% on average, while Abbe numbers were about a quarter too high, and absorption near the edge was often only half the measured."}, "notes": ["Local fields would lower the index and the absorption most for light polarised perpendicular to its layers. In our tests on four layered semiconductors, that index less the one within the layers was 0.2 to 0.6 too high, so a large birefringence may be half the real one, and a small one many times too small or of the wrong sign.", "The onsets share the error of HSE06's gap. In our tests on 80 compounds of Cu or Ag, HSE06 missed the measured gap by 0.35 eV on average, and was usually too narrow.", "The remaining notes are on the crystal's structure and ground state.", "r²SCAN binds monovalent Cu in halides too weakly against divalent Cu and the metal, by 0.3 to 0.5 eV for each Cu atom in our tests against measurement. So it makes the real CuCl, CuBr and CuI unstable, and halides with less Cu too stable.", "r²SCAN+rVV10 puts Cu's and Ag's filled d levels too high, so such a compound's gap is typically 0.6 to 1.1 eV too narrow, and can close."], "values": {"refractive_index_at_long_wavelengths": 2.61, "electronic_permittivity": 6.82, "refractive_index_at_589_nm": 2.83, "refractive_index_at_589_nm_by_polarisation": {"along b": 2.73, "nearly perpendicular to the bc plane": 2.85, "at 6° from c": 2.91}, "birefringence_at_long_wavelengths": 0.127, "birefringence_at_589_nm": 0.173, "abbe_number": null, "onset_of_direct_absorption_at_1_per_μm_eV": 2.79, "onset_above_band_gap_eV": 0.2, "onset_of_direct_absorption_at_10_per_μm_eV": 3.08, "direct_absorption_at_589_nm_per_μm": 0, "efficiency_of_an_ideal_solar_cell_0.5_μm_thick_by_direct_absorption_percent": 7.0}, "structure": {"cell": {"a": 6.144, "b": 6.897, "c": 11.793, "beta": 102.91}, "sites": [["Cu", "4f", 0.0573, 0.0321, 0.1901], ["As", "2e", 0.4931, 0.25, 0.898], ["As", "2e", 0.5784, 0.25, 0.5958], ["As", "4f", 0.2379, 0.0691, 0.6086], ["S", "2e", 0.7609, 0.25, 0.7866], ["S", "4f", 0.304, -0.0022, 0.8003], ["Cl", "2e", 0.1081, 0.25, 0.0507], ["Cl", "2e", 0.2093, 0.25, 0.3512]], "relaxed_in": "r²SCAN+rVV10", "starting_structure": "a calculated one from the Materials Project"}, "ground_state": {"method": "r²SCAN+rVV10", "program": "dft", "energy_above_hull_meV_per_atom": 33, "magnetic_order": "none"}, "notes_on_the_results": {"notes": ["Every transition is moved up by 1.01 eV, which makes the least direct gap 2.63 eV, as in HSE06. The band gap in HSE06 is 2.59 eV, and without phonons nothing is absorbed between the two.", "The transition across r²SCAN+rVV10's least direct gap, at Γ, is forbidden or nearly so: its Kane energy 2|p|²/m is under 0.01 eV. The first transition at that point whose mean Kane energy is 1 eV or more lies 1.12 eV higher.", "Some polarisation reaches 1 per μm at 2.77 eV, and at 2.88 eV all of them do, a spread of 0.11 eV. The first polarisation lies at 22° from a and the last along b, 90° apart.", "Up to 10 eV, the mean ε₂, smoothed by 0.1 eV, has peaks of 8.3 at 4.8 eV, 8.1 at 5.7 eV, 7.5 at 6.6 eV and 6.3 at 8.7 eV.", "The mean index rises by 0.2302 from 656 to 486 nm, for an Abbe number of 8.0, which doesn't count, since the crystal absorbs at or near those wavelengths.", "Sunlight (AM1.5G) offers 5.1 mA/cm² above the band gap of 2.59 eV, of which a film 500 nm thick on a mirror, with no reflection at its front, absorbs 3.4. With only the radiative loss of a perfect absorber with that gap, a film's efficiency would be 7.0%."]}, "run_times": {"this_property": ["HSE06 single point with band energies (22 atoms, 24 k-points, bands at 5 k-points): 38 s on 32 vCPUs (AMD EPYC).", "r²SCAN+rVV10 single point with independent-particle optics (22 atoms, 36 k-points, 222 bands, k·p interpolation between the k-points): 40 s on 16 vCPUs (AMD EPYC).", "r²SCAN+rVV10 single point with independent-particle optics (22 atoms, 36 k-points, 1 k-point for the optics, 37 empty bands): 28 s on 16 vCPUs (AMD EPYC).", "Together these used 38 vCPU-minutes."]}}